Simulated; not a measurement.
{"subject": "Diffusion of Be along the coincidence interface of Ru(0001) with Ti-terminated TiN(111)", "series": ["Solutes and the host's own atoms diffusing along the coincidence interface of Ru(0001) with Ti-terminated TiN(111), in which the moving element changes", "Diffusion of Be along interfaces of Ru (hcp), in which the liner or cap changes"], "method": "Plane-wave PAW r²SCAN, at a cutoff of 510 eV, with no spin–orbit coupling, zero-point energy, tunnelling or entropy. The periodic cell has 187 sites and one defect, 10.8 Å from its images. Its size is fixed, as are the atoms at its second interface, 12.9 Å away through the Ru and 9.5 Å on the other side. The perfect crystal's cell has 96 sites, and meshes that are about as dense. A learned potential proposed the defect's forms and the hops between them, some of several atoms at once, from 4.5 Å into the Ru, where heights are negative, to 1.0 Å beyond the interface. The guest wasn't tried on the sites of the TiN or inside that, where it may lie lower. An optimiser of ours then relaxed on r²SCAN's forces the forms that might be lowest, and the forms and saddles of the lowest routes, aiming at 0.03 eV/Å, on 4 k-points and with a Gaussian smearing of 0.25 eV. Those runs had no spin. It passed by those of the host's hops that the potential, corrected by the case's DFT results, put about 0.3 eV or more under their route's top. Hops in which atoms pass from site to site in a ring round the cell were left out. Each relaxed hop was traced from end to end, in steps that move no atom by more than about 1 Å, so a short one may have no points but its ends and its top. No frequencies were calculated. Each energy is a single point on 25 k-points, with a search for lower electronic states, extrapolated from a smearing of 0.15 eV. There the program solves a few k-points and interpolates to the rest, and the search's trials take a coarser mesh. The other methods are such single points on r²SCAN's deciding structures, on 25 k-points, scaled to their own volume of Ru: PBEsol (480 eV, lengths × 0.9954) and RPBE (480 eV, lengths × 1.0116). Lengths, charges and moments are r²SCAN's. A route is a chain of hops that carries Be on without end, at least partly along the named direction, and its migration barrier is its highest point over that defect's lowest form. A guest and its vacancy or extra atom travel together, within about half the cell's width, so routes on which they part are left out. Each activation energy counts from the lowest state in its own cell, so where the interface binds the mover it can have a higher one than the crystal and still carry more. An activation energy adds the cost of forming that defect from the lowest state of Be in the same cell, with the host's atoms taken from or given to the perfect crystal.", "known_errors": "In random cases without a gap, a second search, twice as hard and on another potential, changed the easiest direction's value by 0.03 eV on average (2% of the mean value), and by over 0.1 eV in 4 of 32, and the other direction's by 0.02 eV on average (1% of the mean value), and by over 0.1 eV in 3 of 32. In tests, mostly of metals' grain boundaries, a new search in a cell of about twice the area changed the easiest direction's value by 0.15 eV on average (8% of the mean value), and by over 0.1 eV in 7 of 12, and the other direction's by 0.13 eV on average (6% of the mean value), and by over 0.1 eV in 3 of 11. One ordered boundary or interface at 0 K isn't a real one, which is more disordered and has many routes.", "lab_check": "This sort missed its lab check, of activation energies along wires' interfaces. Differences between liners or caps were off by 0.39 eV, or 128% of their measured size. Real liners and caps are often amorphous, and ours are crystals.", "clean_interface": {"method": "r²SCAN", "surface_cells_of_wire_and_partner": [16, 13], "angle_between_their_shortest_lattice_vectors_deg": 13.9, "wire_strain_percent": 0, "partner_principal_strains_percent": [0.3, 0.3], "wire_thickness_A": 12.9, "partner_thickness_A": 9.5, "wire_atoms_in_a_full_layer": 16, "wire_atoms_added_at_the_interface": 0, "wires_outer_layers": [{"atoms": 16, "spacing_from_the_partners_first_layer_A": 2.24}], "pairs_across_the_interface": {"Ru-N": {"shortest_A": 3.45}, "Ru-Ti": {"shortest_A": 2.41, "within_3.67_A": {"pairs_per_nm2": 53.3, "mean_A": 2.99}}}, "work_of_separation_J_m2": 5.19, "work_of_parting_one_layer_within_the_wire_J_m2": 4.95, "found_by": "learned potentials' searches over translations and the number of the wire's atoms, with the lowest forms relaxed in r²SCAN. The orientation and termination were chosen, and the interface was kept sharp."}, "in_the_perfect_crystal": [{"defect": "Be on a site", "searched": {"PET-MAD": {"starts": 5, "forms": 1}, "r²SCAN": {"forms": 1}}, "forms": [{"form": "A", "Be": {"neighbours_A": {"Ru": [2.63, 2.63, 2.63, 2.63, 2.63, 2.63, 2.69, 2.7, 2.7, 2.7, 2.7, 2.7]}, "next_atom_beyond_those_A": 3.78, "Voronoi_volume_A3": 13.3, "from_the_nearest_Ru_site_A": 0.0, "Bader_charge_e": 1.41}, "over_the_lowest_form_eV": {"r²SCAN": 0.0}}], "lowest_form_over_the_lowest_state_of_Be_here_eV": {"r²SCAN": 0.0, "PBEsol": 0.0, "RPBE": 0.0}}, {"defect": "Be in place of Ru, with one Ru vacancy", "searched": {"PET-MAD": {"starts": 40, "forms": 10, "paths": 28}, "r²SCAN": {"forms": 8, "paths": 2, "further_tops_looked_at": 1}}, "forms": [{"form": "A", "Be": {"neighbours_A": {"Ru": [2.58, 2.58, 2.62, 2.63, 2.63, 2.67, 2.67, 2.68, 2.68, 2.69, 2.69]}, "next_atom_beyond_those_A": 3.72, "Voronoi_volume_A3": 14.1, "from_the_nearest_Ru_site_A": 0.06, "Bader_charge_e": 1.38}, "emptiest_Ru_site_before_it_was_emptied": {"neighbours_A": {"Ru": [2.64, 2.64, 2.64, 2.64, 2.64, 2.64, 2.7, 2.7, 2.7, 2.7, 2.7, 2.7]}, "next_atom_beyond_those_A": 3.78, "Voronoi_volume_A3": 13.5}, "nearest_atom_to_that_site_now_A": 2.59, "Be_to_that_A": 2.7, "over_the_lowest_form_eV": {"r²SCAN": 0.0}}, {"form": "B", "Be": {"neighbours_A": {"Ru": [2.58, 2.58, 2.61, 2.61, 2.64, 2.65, 2.66, 2.66, 2.67, 2.71, 2.75]}, "next_atom_beyond_those_A": 3.73, "Voronoi_volume_A3": 14.1, "from_the_nearest_Ru_site_A": 0.09, "Bader_charge_e": 1.38}, "emptiest_Ru_site_before_it_was_emptied": {"neighbours_A": {"Ru": [2.64, 2.64, 2.64, 2.64, 2.64, 2.64, 2.7, 2.7, 2.7, 2.7, 2.7, 2.7]}, "next_atom_beyond_those_A": 3.78, "Voronoi_volume_A3": 13.5}, "nearest_atom_to_that_site_now_A": 2.61, "Be_to_that_A": 2.79, "over_the_lowest_form_eV": {"r²SCAN": 0.07}}, {"form": "C", "Be": {"neighbours_A": {"Ru": [2.62, 2.62, 2.62, 2.62, 2.65, 2.65, 2.66, 2.66, 2.7, 2.7, 2.72, 2.72]}, "next_atom_beyond_those_A": 3.75, "Voronoi_volume_A3": 13.3, "from_the_nearest_Ru_site_A": 0.04, "Bader_charge_e": 1.41}, "emptiest_Ru_site_before_it_was_emptied": {"neighbours_A": {"Ru": [2.64, 2.64, 2.64, 2.64, 2.64, 2.64, 2.7, 2.7, 2.7, 2.7, 2.7, 2.7]}, "next_atom_beyond_those_A": 3.78, "Voronoi_volume_A3": 13.5}, "nearest_atom_to_that_site_now_A": 2.61, "Be_to_that_A": 4.72, "over_the_lowest_form_eV": {"r²SCAN": 0.1}}], "lowest_form_over_the_lowest_state_of_Be_here_eV": {"r²SCAN": 2.67, "PBEsol": 2.88, "RPBE": 2.51}, "main_hops": [{"hop": 1, "between_forms": ["A", "A"], "atoms_that_move_A": [["Be", 2.77]], "Be_at_the_top": {"neighbours_A": {"Ru": [2.34, 2.34, 2.34, 2.34]}, "next_atom_beyond_those_A": 2.97, "Voronoi_volume_A3": 16.4, "Bader_charge_e": 1.54}, "top_over_its_two_ends_eV": {"r²SCAN": [0.68, 0.68]}, "top_over_the_lowest_form_eV": {"r²SCAN": 0.68}}, {"hop": 2, "between_forms": ["A", "B"], "atoms_that_move_A": [["Ru", 2.55]], "Ru_at_the_top": {"neighbours_A": {"Be": [2.34], "Ru": [2.4, 2.5, 2.62, 2.74, 2.78]}, "next_atom_beyond_those_A": 3.03, "Voronoi_volume_A3": 17.0, "Bader_charge_e": -0.29}, "top_over_its_two_ends_eV": {"r²SCAN": [1.66, 1.59]}, "top_over_the_lowest_form_eV": {"r²SCAN": 1.66}}], "lowest_route_in_any_direction": {"hops_in_a_repeat": 6, "repeat_A": 4.26, "highest_hop": 2, "migration_barrier_eV": {"r²SCAN": 1.66, "PBEsol": 1.72, "RPBE": 1.52}}}, {"defect": "Be as an interstitial, or on a site beside an interstitial Ru atom", "searched": {"PET-MAD": {"starts": 47, "forms": 3, "paths": 24}, "r²SCAN": {"forms": 1, "paths": 1}}, "forms": [{"form": "A", "Be": {"neighbours_A": {"Ru": [2.05, 2.05, 2.05, 2.05, 2.05, 2.05]}, "next_atom_beyond_those_A": 3.31, "Voronoi_volume_A3": 8.6, "from_the_nearest_Ru_site_A": 1.89, "Bader_charge_e": 1.49}, "over_the_lowest_form_eV": {"r²SCAN": 0.0}}], "lowest_form_over_the_lowest_state_of_Be_here_eV": {"r²SCAN": 1.98, "PBEsol": 2.08, "RPBE": 1.88}, "main_hops": [{"hop": 1, "between_forms": ["A", "A"], "atoms_that_move_A": [["Be", 2.13]], "Be_at_the_top": {"neighbours_A": {"Ru": [1.92, 1.92, 1.92]}, "next_atom_beyond_those_A": 2.61, "Voronoi_volume_A3": 9.7, "Bader_charge_e": 1.5}, "top_over_its_two_ends_eV": {"r²SCAN": [1.51, 1.51]}, "top_over_the_lowest_form_eV": {"r²SCAN": 1.51}}], "lowest_route_in_any_direction": {"hops_in_a_repeat": 2, "repeat_A": 4.26, "highest_hop": 1, "migration_barrier_eV": {"r²SCAN": 1.51, "PBEsol": 1.55, "RPBE": 1.42}}}], "at_the_interface": [{"defect": "Be on a site", "searched": {"PET-MAD": {"starts": 28, "forms": 12}, "r²SCAN": {"forms": 2}}, "forms": [{"form": "A", "Be": {"height_A": -1.48, "neighbours_A": {"Ru": [2.39, 2.39, 2.44, 2.61, 2.64, 2.65, 2.67, 2.68, 2.73], "Ti": [2.55]}, "next_atom_beyond_those_A": 3.54, "Voronoi_volume_A3": 13.1, "from_the_nearest_Ru_site_A": 0.29, "Bader_charge_e": 1.19}, "over_the_lowest_form_eV": {"r²SCAN": 0.0}}], "lowest_form_over_the_lowest_state_of_Be_here_eV": {"r²SCAN": 0.0, "PBEsol": 0.0, "RPBE": 0.0}}, {"defect": "Be in place of Ru, with one Ru vacancy", "searched": {"PET-MAD": {"starts": 292, "forms": 261, "paths": 301}, "r²SCAN": {"forms": 13, "paths": 7, "further_tops_looked_at": 3}}, "forms": [{"form": "A", "Be": {"height_A": -1.44, "neighbours_A": {"Ru": [2.38, 2.41, 2.46, 2.59, 2.62, 2.66, 2.67, 2.75], "Ti": [2.55]}, "next_atom_beyond_those_A": 3.51, "Voronoi_volume_A3": 14.0, "from_the_nearest_Ru_site_A": 0.25, "Bader_charge_e": 1.12}, "emptiest_Ru_site_before_it_was_emptied": {"height_A": -1.21, "neighbours_A": {"Ti": [2.41], "Ru": [2.59, 2.59, 2.63, 2.67, 2.67, 2.68, 2.68, 2.69, 2.75]}, "next_atom_beyond_those_A": 3.48, "Voronoi_volume_A3": 14.1}, "nearest_atom_to_that_site_now_A": 2.19, "Be_to_that_A": 2.79, "over_the_lowest_form_eV": {"r²SCAN": 0.0}}, {"form": "B", "Be": {"height_A": -1.44, "neighbours_A": {"Ru": [2.38, 2.39, 2.46, 2.59, 2.62, 2.65, 2.68, 2.72], "Ti": [2.55]}, "next_atom_beyond_those_A": 3.5, "Voronoi_volume_A3": 14.0, "from_the_nearest_Ru_site_A": 0.23, "Bader_charge_e": 1.15}, "emptiest_Ru_site_before_it_was_emptied": {"height_A": -1.21, "neighbours_A": {"Ti": [2.41], "Ru": [2.59, 2.59, 2.63, 2.67, 2.67, 2.68, 2.68, 2.69, 2.75]}, "next_atom_beyond_those_A": 3.48, "Voronoi_volume_A3": 14.1}, "nearest_atom_to_that_site_now_A": 2.19, "Be_to_that_A": 2.71, "over_the_lowest_form_eV": {"r²SCAN": 0.03}}, {"form": "C", "Be": {"height_A": -1.45, "neighbours_A": {"Ru": [2.27, 2.29, 2.43, 2.47, 2.53, 2.56, 2.57, 2.63], "Ti": [2.54]}, "next_atom_beyond_those_A": 3.39, "Voronoi_volume_A3": 12.1, "from_the_nearest_Ru_site_A": 0.42, "Bader_charge_e": 1.35}, "emptiest_Ru_site_before_it_was_emptied": {"height_A": -1.21, "neighbours_A": {"Ti": [2.41], "Ru": [2.59, 2.59, 2.63, 2.67, 2.67, 2.68, 2.68, 2.69, 2.75]}, "next_atom_beyond_those_A": 3.48, "Voronoi_volume_A3": 14.1}, "nearest_atom_to_that_site_now_A": 1.63, "Be_to_that_A": 2.98, "host_atoms_well_off_their_sites": 1, "over_the_lowest_form_eV": {"r²SCAN": 0.06}}, {"form": "D", "Be": {"height_A": -1.31, "neighbours_A": {"Ru": [2.45, 2.45, 2.54, 2.61, 2.62, 2.7, 2.76, 2.79], "Ti": [2.68]}, "next_atom_beyond_those_A": 3.11, "Voronoi_volume_A3": 15.1, "from_the_nearest_Ru_site_A": 0.21, "Bader_charge_e": 1.11}, "emptiest_Ru_site_before_it_was_emptied": {"height_A": -1.11, "neighbours_A": {"Ti": [2.45, 3.07, 3.12], "Ru": [2.62, 2.66, 2.67, 2.67, 2.69, 2.7, 2.72, 2.74, 2.79]}, "next_atom_beyond_those_A": 3.69, "Voronoi_volume_A3": 14.2}, "nearest_atom_to_that_site_now_A": 2.27, "Be_to_that_A": 2.6, "over_the_lowest_form_eV": {"r²SCAN": 0.99}}, {"form": "E", "Be": {"height_A": -1.25, "neighbours_A": {"Ru": [2.47, 2.52, 2.59, 2.6, 2.61, 2.63, 2.72, 2.78], "Ti": [2.72, 2.88]}, "next_atom_beyond_those_A": 3.26, "Voronoi_volume_A3": 14.7, "from_the_nearest_Ru_site_A": 0.18, "Bader_charge_e": 1.09}, "emptiest_Ru_site_before_it_was_emptied": {"height_A": -1.11, "neighbours_A": {"Ti": [2.54, 2.89], "Ru": [2.63, 2.64, 2.64, 2.64, 2.66, 2.69, 2.73, 2.75, 2.8]}, "next_atom_beyond_those_A": 3.24, "Voronoi_volume_A3": 14.2}, "nearest_atom_to_that_site_now_A": 2.41, "Be_to_that_A": 2.78, "over_the_lowest_form_eV": {"r²SCAN": 1.02}}, {"form": "F", "Be": {"height_A": -1.26, "neighbours_A": {"Ru": [2.45, 2.54, 2.56, 2.56, 2.58, 2.65, 2.73, 2.85], "Ti": [2.72, 2.94]}, "next_atom_beyond_those_A": 3.27, "Voronoi_volume_A3": 14.8, "from_the_nearest_Ru_site_A": 0.21, "Bader_charge_e": 1.14}, "emptiest_Ru_site_before_it_was_emptied": {"height_A": -1.1, "neighbours_A": {"Ti": [2.55, 2.86], "Ru": [2.64, 2.65, 2.65, 2.66, 2.67, 2.68, 2.73, 2.73, 2.79]}, "next_atom_beyond_those_A": 3.27, "Voronoi_volume_A3": 14.3}, "nearest_atom_to_that_site_now_A": 2.45, "Be_to_that_A": 2.88, "over_the_lowest_form_eV": {"r²SCAN": 1.04}}, {"form": "G", "Be": {"height_A": -1.29, "neighbours_A": {"Ru": [2.44, 2.49, 2.56, 2.59, 2.59, 2.59, 2.68, 2.77], "Ti": [2.7, 3.0]}, "next_atom_beyond_those_A": 3.34, "Voronoi_volume_A3": 14.3, "from_the_nearest_Ru_site_A": 0.2, "Bader_charge_e": 1.16}, "emptiest_Ru_site_before_it_was_emptied": {"height_A": -1.08, "neighbours_A": {"Ru": [2.64, 2.65, 2.68, 2.68, 2.7, 2.7, 2.72, 2.74, 2.8], "Ti": [2.68, 2.7, 3.03]}, "next_atom_beyond_those_A": 3.63, "Voronoi_volume_A3": 14.2}, "nearest_atom_to_that_site_now_A": 2.58, "Be_to_that_A": 2.89, "over_the_lowest_form_eV": {"r²SCAN": 1.4}}], "lowest_form_over_the_lowest_state_of_Be_here_eV": {"r²SCAN": 1.68, "PBEsol": 1.8, "RPBE": 1.57}, "main_hops": [{"hop": 1, "between_forms": ["E", "F"], "atoms_that_move_A": [["Be", 2.92]], "Be_at_the_top": {"height_A": -1.22, "neighbours_A": {"Ru": [2.28, 2.31, 2.4, 2.75, 2.8], "Ti": [2.63, 2.9]}, "next_atom_beyond_those_A": 3.36, "Voronoi_volume_A3": 16.8, "Bader_charge_e": 1.34}, "top_over_its_two_ends_eV": {"r²SCAN": [0.58, 0.56]}, "top_over_the_lowest_form_eV": {"r²SCAN": 1.6}}, {"hop": 2, "between_forms": ["G", "D"], "atoms_that_move_A": [["Ru", 2.59]], "Ru_at_the_top": {"height_A": -0.91, "neighbours_A": {"Be": [2.43], "Ti": [2.44, 2.58], "Ru": [2.49, 2.58]}, "next_atom_beyond_those_A": 2.88, "Voronoi_volume_A3": 17.2, "Bader_charge_e": -1.12}, "top_over_its_two_ends_eV": {"r²SCAN": [0.85, 1.26]}, "top_over_the_lowest_form_eV": {"r²SCAN": 2.25}}], "lowest_route_along_[2-1-10]": {"hops_in_a_repeat": 14, "repeat_A": {"[2-1-10]": 10.82, "[01-10]": 0.0}, "highest_hop": 2, "migration_barrier_eV": {"r²SCAN": 2.25, "PBEsol": 2.34, "RPBE": 2.09}}, "lowest_route_along_[01-10]": {"hops_in_a_repeat": 14, "repeat_A": {"[2-1-10]": 5.41, "[01-10]": 9.37}, "highest_hop": 2, "migration_barrier_eV": {"r²SCAN": 2.25, "PBEsol": 2.34, "RPBE": 2.09}}}, {"defect": "Be as an interstitial, or on a site beside an interstitial Ru atom", "searched": {"PET-MAD": {"starts": 234, "forms": 43, "paths": 426}, "r²SCAN": {"forms": 12, "paths": 13, "further_tops_looked_at": 11}}, "forms": [{"form": "A", "Be": {"height_A": -1.98, "neighbours_A": {"Ru": [2.07, 2.08, 2.1, 2.1, 2.12, 2.18]}, "next_atom_beyond_those_A": 3.1, "Voronoi_volume_A3": 9.4, "from_the_nearest_Ru_site_A": 1.76, "Bader_charge_e": 1.47}, "over_the_lowest_form_eV": {"r²SCAN": 0.0}}, {"form": "B", "Be": {"height_A": -0.24, "neighbours_A": {"Ru": [1.92, 2.04], "Ti": [2.11]}, "next_atom_beyond_those_A": 2.35, "Voronoi_volume_A3": 10.1, "from_the_nearest_Ru_site_A": 1.31, "Bader_charge_e": 0.99}, "over_the_lowest_form_eV": {"r²SCAN": 1.14}}, {"form": "C", "Be": {"height_A": 0.28, "neighbours_A": {"N": [1.85], "Ru": [2.02, 2.26, 2.28], "Ti": [2.04, 2.2, 2.25]}, "next_atom_beyond_those_A": 3.24, "Voronoi_volume_A3": 9.2, "from_the_nearest_Ru_site_A": 1.73, "Bader_charge_e": 1.33}, "over_the_lowest_form_eV": {"r²SCAN": 1.21}}], "lowest_form_over_the_lowest_state_of_Be_here_eV": {"r²SCAN": 1.75, "PBEsol": 1.88, "RPBE": 1.66}, "main_hops": [{"hop": 1, "between_forms": ["B", "C"], "atoms_that_move_A": [["Be", 2.02]], "Be_at_the_top": {"height_A": -0.19, "neighbours_A": {"Ru": [1.97, 1.97, 2.35], "Ti": [2.13, 2.26]}, "next_atom_beyond_those_A": 2.63, "Voronoi_volume_A3": 10.4, "Bader_charge_e": 1.0}, "top_over_its_two_ends_eV": {"r²SCAN": [0.36, 0.29]}, "top_over_the_lowest_form_eV": {"r²SCAN": 1.5}}], "lowest_route_along_[2-1-10]": {"hops_in_a_repeat": 10, "repeat_A": {"[2-1-10]": 5.41, "[01-10]": 9.37}, "highest_hop": 1, "migration_barrier_eV": {"r²SCAN": 1.5, "PBEsol": 1.32, "RPBE": 1.33}}, "lowest_route_along_[01-10]": {"hops_in_a_repeat": 10, "repeat_A": {"[2-1-10]": 5.41, "[01-10]": 9.37}, "highest_hop": 1, "migration_barrier_eV": {"r²SCAN": 1.5, "PBEsol": 1.32, "RPBE": 1.33}}}], "result": {"in the perfect crystal": {"carried_in_r²SCAN_by": "Be as an interstitial, or on a site beside an interstitial Ru atom", "activation_energy_eV": {"r²SCAN": 3.49, "PBEsol": 3.62, "RPBE": 3.3}}, "along [2-1-10]": {"carried_in_r²SCAN_by": "Be as an interstitial, or on a site beside an interstitial Ru atom", "activation_energy_eV": {"r²SCAN": 3.26, "PBEsol": 3.2, "RPBE": 2.99}}, "along [01-10]": {"carried_in_r²SCAN_by": "Be as an interstitial, or on a site beside an interstitial Ru atom", "activation_energy_eV": {"r²SCAN": 3.26, "PBEsol": 3.2, "RPBE": 2.99}}, "easiest_top_over_the_lowest_state_in_the_perfect_crystal_eV": {"r²SCAN": 2.55, "PBEsol": 2.48, "RPBE": 2.34}, "easiest_direction_less_the_perfect_crystal_eV": {"r²SCAN": -0.24, "PBEsol": -0.42, "RPBE": -0.31}, "with_the_segregation_energy_counted": {"about": "That difference plus the segregation energy is the change in the activation energy of the flux of Be, while it's dilute and in equilibrium with the perfect crystal. A strongly bound one soon fills its sites, and then gains less."}, "log10_rates": {"about": "The common logarithm of (kT/h) exp(−E/kT), per second, with that activation energy as E. The prefactor is assumed, and entropies and correlation are left out, so it may be off by a few powers of ten.", "at_100_C": {"easiest direction": {"r²SCAN": -31.1, "PBEsol": -30.3, "RPBE": -27.5, "spread": 3.6}, "perfect crystal": {"r²SCAN": -34.2, "PBEsol": -36.0, "RPBE": -31.7, "spread": 4.3}}, "at_400_C": {"easiest direction": {"r²SCAN": -11.3, "PBEsol": -10.8, "RPBE": -9.2, "spread": 2.1}, "perfect crystal": {"r²SCAN": -13.0, "PBEsol": -14.0, "RPBE": -11.6, "spread": 2.4}}}}, "structures": {"of": "Be as an interstitial, or on a site beside an interstitial Ru atom, at the interface, relaxed in r²SCAN", "cell_A": [[10.8172, 0.0, 0.0], [-5.4086, 9.368, 0.0], [5.4086, -3.1227, 22.3658]], "interface_at_z_A": 11.18, "symbols": "N N N N N N N N N N N N N Ti Ti Ti Ti Ti Ti Ti Ti Ti Ti Ti Ti Ti Ru Ru Ru Ru Ru Ru Ru Ru Ru Ru Ru Ru Ru Ru Ru Ru Ti Ti Ti Ti Ti Ti Ti Ti Ti Ti Ti Ti Ti N N N N N N N N N N N N N Ti Ti Ti Ti Ti Ti Ti Ti Ti Ti Ti Ti Ti N N N N N N N N N N N N N Ti Ti Ti Ti Ti Ti Ti Ti Ti Ti Ti Ti Ti Ru Ru Ru Ru Ru Ru Ru Ru Ru Ru Ru Ru Ru Ru Ru Ru Ru Ru Ru Ru Ru Ru Ru Ru Ru Ru Ru Ru Ru Ru Ru Ru Ru Ru Ru Ru Ru Ru Ru Ru Ru Ru Ru Ru Ru Ru Ru Ru Ru Ru Ru Ru Ru Ru Ru Ru Ru Ru Ru Ru Ru Ru Ru Ru Ru Ru Ru Ru Ru Ru Ru Ru Ru Ru Ru Ru Ru Ru Ru Ru Be", "lowest_form_A": [[9.99, 3.34, 18.35], [12.06, 1.21, 18.32], [2.09, 4.08, 18.36], [14.12, -0.96, 18.36], [4.12, 1.94, 18.35], [5.0, 4.84, 18.37], [0.02, 6.22, 18.4], [6.19, -0.24, 18.4], [7.04, 2.65, 18.37], [7.91, 5.51, 18.37], [8.33, -2.35, 18.4], [9.15, 0.51, 18.36], [11.24, -1.65, 18.35], [8.7, 2.21, 19.55], [10.82, 0.04, 19.5], [11.66, 2.86, 19.5], [12.87, -2.19, 19.55], [2.87, 0.72, 19.5], [3.78, 3.61, 19.55], [9.57, 5.0, 19.54], [4.91, -1.5, 19.53], [5.77, 1.47, 19.54], [6.65, 4.33, 19.54], [1.76, 5.74, 19.53], [7.88, -0.61, 19.53], [4.61, 6.52, 19.54], [1.18, 5.91, 21.86], [5.34, -1.08, 21.86], [3.97, 1.2, 21.75], [2.53, 3.52, 21.76], [3.86, 5.81, 21.76], [8.02, -1.2, 21.86], [6.76, 1.18, 21.76], [5.32, 3.51, 21.74], [6.6, 5.89, 21.74], [10.68, -1.15, 21.75], [9.41, 1.17, 21.76], [8.02, 3.59, 21.74], [9.32, 6.0, 21.76], [13.42, -1.06, 21.76], [12.06, 1.21, 21.77], [10.7, 3.58, 21.75], [7.53, 7.2, 12.28], [9.52, 5.06, 12.28], [5.03, -1.43, 12.34], [0.76, 2.95, 12.29], [1.66, 5.81, 12.36], [7.91, -0.74, 12.38], [3.0, 0.8, 12.31], [3.76, 3.66, 12.33], [4.62, 6.46, 12.33], [10.84, -0.1, 12.32], [5.85, 1.48, 12.29], [6.66, 4.33, 12.36], [8.7, 2.14, 12.3], [-1.64, 6.73, 13.49], [0.4, 4.59, 13.49], [1.25, 7.47, 13.54], [2.47, 2.45, 13.44], [3.33, 5.32, 13.52], [9.58, -1.2, 13.54], [4.6, 0.26, 13.48], [5.41, 3.14, 13.49], [6.28, 6.02, 13.5], [12.53, -0.46, 13.44], [7.48, 0.96, 13.51], [8.33, 3.83, 13.48], [10.4, 1.66, 13.43], [7.93, 5.53, 14.69], [9.98, 3.36, 14.67], [0.01, 6.25, 14.69], [12.07, 1.21, 14.63], [2.08, 4.1, 14.68], [2.92, 7.0, 14.72], [3.34, -0.95, 14.66], [4.16, 1.94, 14.68], [5.0, 4.83, 14.71], [11.25, -1.67, 14.69], [6.23, -0.23, 14.69], [7.06, 2.64, 14.69], [9.16, 0.5, 14.68], [9.57, 5.04, 15.93], [11.65, 2.89, 15.9], [1.66, 5.78, 15.95], [2.91, 0.73, 15.9], [3.74, 3.62, 15.92], [4.59, 6.5, 15.94], [4.99, -1.43, 15.94], [5.81, 1.46, 15.93], [6.66, 4.33, 15.93], [12.91, -2.15, 15.92], [7.9, -0.7, 15.95], [8.73, 2.17, 15.92], [10.82, 0.01, 15.91], [8.32, 3.83, 17.16], [10.4, 1.68, 17.15], [0.42, 4.57, 17.17], [12.49, -0.47, 17.16], [2.48, 2.42, 17.16], [3.33, 5.3, 17.17], [9.15, 6.72, 17.17], [4.57, 0.25, 17.17], [5.39, 3.14, 17.16], [6.25, 6.02, 17.17], [6.65, -1.91, 17.21], [7.48, 0.97, 17.17], [9.57, -1.19, 17.18], [10.68, 0.44, 1.58], [9.35, 2.78, 1.54], [8.0, 5.1, 1.52], [6.63, 7.45, 1.54], [2.58, 0.4, 1.58], [1.26, 2.78, 1.58], [-0.09, 5.11, 1.52], [-1.46, 7.42, 1.53], [5.27, 0.4, 1.53], [3.94, 2.76, 1.54], [2.6, 5.13, 1.53], [1.23, 7.45, 1.49], [7.97, 0.44, 1.52], [6.63, 2.76, 1.51], [5.29, 5.12, 1.52], [3.93, 7.48, 1.53], [9.31, -0.35, 3.64], [7.98, 1.99, 3.63], [6.64, 4.32, 3.63], [5.27, 6.67, 3.63], [1.22, -0.36, 3.66], [-0.13, 2.0, 3.66], [-1.47, 4.34, 3.63], [-2.82, 6.66, 3.64], [3.94, -0.38, 3.65], [2.59, 1.98, 3.66], [1.24, 4.34, 3.64], [-0.12, 6.66, 3.64], [6.63, -0.36, 3.64], [5.29, 1.97, 3.64], [3.94, 4.33, 3.64], [2.57, 6.68, 3.63], [7.97, 0.44, 5.8], [6.63, 2.77, 5.81], [5.29, 5.08, 5.79], [3.91, 7.46, 5.79], [10.67, 0.43, 5.78], [9.32, 2.79, 5.79], [7.97, 5.11, 5.8], [6.64, 7.45, 5.75], [2.57, 0.41, 5.79], [1.23, 2.77, 5.78], [-0.14, 5.11, 5.8], [-1.49, 7.43, 5.82], [5.28, 0.42, 5.82], [3.94, 2.76, 5.77], [2.58, 5.1, 5.8], [1.2, 7.46, 5.76], [9.31, -0.36, 7.9], [7.99, 2.01, 7.92], [6.62, 4.32, 7.95], [5.32, 6.68, 7.8], [11.99, -0.39, 7.88], [10.67, 2.0, 7.86], [9.32, 4.35, 7.92], [7.93, 6.67, 7.94], [3.9, -0.38, 7.91], [2.6, 1.96, 7.87], [1.22, 4.32, 7.89], [-0.14, 6.67, 7.94], [6.62, -0.37, 7.94], [5.29, 1.98, 7.94], [3.93, 4.24, 7.89], [2.48, 6.7, 7.84], [7.94, 0.47, 10.04], [6.68, 2.75, 10.09], [5.35, 4.96, 10.3], [10.63, 0.47, 9.95], [9.4, 2.83, 10.05], [7.95, 5.13, 10.08], [6.49, 7.46, 10.07], [2.5, 0.36, 9.96], [1.24, 2.7, 9.92], [-0.09, 5.12, 10.05], [-1.52, 7.44, 10.07], [5.25, 0.33, 10.06], [3.93, 2.63, 10.09], [2.45, 4.9, 10.27], [1.19, 7.45, 10.07], [3.83, 7.7, 10.35], [3.91, 5.97, 9.2]], "top_of_the_easiest_route_A": [[9.99, 3.34, 18.35], [12.06, 1.21, 18.32], [2.09, 4.08, 18.36], [14.12, -0.96, 18.36], [4.12, 1.94, 18.35], [5.0, 4.84, 18.37], [0.02, 6.22, 18.4], [6.19, -0.24, 18.4], [7.04, 2.65, 18.37], [7.91, 5.51, 18.37], [8.33, -2.35, 18.4], [9.15, 0.51, 18.36], [11.24, -1.65, 18.35], [8.7, 2.21, 19.55], [10.82, 0.04, 19.5], [11.66, 2.86, 19.5], [12.87, -2.19, 19.55], [2.87, 0.72, 19.5], [3.78, 3.61, 19.55], [9.57, 5.0, 19.54], [4.91, -1.5, 19.53], [5.77, 1.47, 19.54], [6.65, 4.33, 19.54], [1.76, 5.74, 19.53], [7.88, -0.61, 19.53], [4.61, 6.52, 19.54], [1.18, 5.91, 21.86], [5.34, -1.08, 21.86], [3.97, 1.2, 21.75], [2.53, 3.52, 21.76], [3.86, 5.81, 21.76], [8.02, -1.2, 21.86], [6.76, 1.18, 21.76], [5.32, 3.51, 21.74], [6.6, 5.89, 21.74], [10.68, -1.15, 21.75], [9.41, 1.17, 21.76], [8.02, 3.59, 21.74], [9.32, 6.0, 21.76], [13.42, -1.06, 21.76], [12.06, 1.21, 21.77], [10.7, 3.58, 21.75], [7.54, 7.22, 12.28], [9.54, 5.08, 12.29], [5.02, -1.41, 12.33], [0.79, 2.99, 12.32], [1.66, 5.83, 12.32], [7.89, -0.7, 12.32], [2.99, 0.82, 12.31], [3.75, 3.68, 12.29], [4.61, 6.48, 12.29], [10.88, -0.06, 12.3], [5.75, 1.49, 12.43], [6.67, 4.34, 12.3], [8.84, 2.22, 12.54], [-1.63, 6.75, 13.5], [0.42, 4.62, 13.49], [1.26, 7.48, 13.5], [2.48, 2.47, 13.46], [3.33, 5.34, 13.48], [9.58, -1.19, 13.46], [4.57, 0.25, 13.52], [5.4, 3.18, 13.49], [6.28, 6.02, 13.46], [12.54, -0.46, 13.45], [7.48, 0.97, 13.54], [8.32, 3.88, 13.52], [10.47, 1.66, 13.49], [7.93, 5.54, 14.68], [10.02, 3.4, 14.72], [0.02, 6.27, 14.68], [12.08, 1.22, 14.66], [2.09, 4.13, 14.68], [2.93, 7.0, 14.68], [3.34, -0.94, 14.67], [4.14, 1.96, 14.7], [5.0, 4.84, 14.68], [11.25, -1.67, 14.67], [6.25, -0.21, 14.7], [7.06, 2.66, 14.72], [9.16, 0.48, 14.69], [9.58, 5.07, 15.94], [11.66, 2.9, 15.92], [1.67, 5.79, 15.94], [2.92, 0.74, 15.92], [3.74, 3.64, 15.92], [4.59, 6.51, 15.92], [4.99, -1.43, 15.94], [5.81, 1.46, 15.94], [6.66, 4.35, 15.93], [12.91, -2.15, 15.92], [7.9, -0.7, 15.94], [8.74, 2.17, 15.93], [10.83, 0.01, 15.91], [8.32, 3.84, 17.17], [10.39, 1.68, 17.16], [0.42, 4.58, 17.18], [12.49, -0.47, 17.16], [2.48, 2.42, 17.16], [3.33, 5.31, 17.16], [9.15, 6.73, 17.17], [4.57, 0.25, 17.18], [5.39, 3.15, 17.17], [6.25, 6.03, 17.16], [6.66, -1.91, 17.2], [7.48, 0.97, 17.18], [9.57, -1.18, 17.17], [10.67, 0.44, 1.58], [9.35, 2.77, 1.54], [8.0, 5.1, 1.52], [6.63, 7.44, 1.54], [2.58, 0.39, 1.58], [1.25, 2.77, 1.58], [-0.09, 5.1, 1.52], [-1.47, 7.42, 1.52], [5.27, 0.4, 1.52], [3.94, 2.75, 1.54], [2.6, 5.12, 1.52], [1.23, 7.44, 1.5], [7.96, 0.42, 1.52], [6.63, 2.76, 1.52], [5.29, 5.11, 1.51], [3.92, 7.47, 1.52], [9.31, -0.37, 3.64], [7.97, 1.97, 3.63], [6.63, 4.31, 3.63], [5.27, 6.65, 3.63], [1.22, -0.38, 3.66], [-0.14, 1.98, 3.66], [-1.48, 4.32, 3.64], [-2.83, 6.65, 3.63], [3.93, -0.4, 3.64], [2.58, 1.96, 3.66], [1.23, 4.32, 3.65], [-0.13, 6.65, 3.64], [6.62, -0.38, 3.63], [5.28, 1.96, 3.63], [3.93, 4.31, 3.62], [2.57, 6.66, 3.62], [7.96, 0.4, 5.79], [6.61, 2.75, 5.79], [5.26, 5.08, 5.79], [3.9, 7.4, 5.78], [10.68, 0.41, 5.76], [9.31, 2.76, 5.79], [7.98, 5.09, 5.79], [6.61, 7.41, 5.79], [2.57, 0.38, 5.78], [1.21, 2.74, 5.79], [-0.15, 5.08, 5.81], [-1.5, 7.42, 5.8], [5.27, 0.39, 5.78], [3.92, 2.74, 5.79], [2.57, 5.08, 5.8], [1.21, 7.41, 5.8], [9.36, -0.41, 7.81], [7.97, 1.97, 7.9], [6.62, 4.35, 7.88], [5.24, 6.62, 7.9], [12.01, -0.41, 7.86], [10.64, 1.97, 7.88], [9.3, 4.3, 7.94], [7.94, 6.65, 7.92], [3.92, -0.4, 7.92], [2.56, 1.93, 7.87], [1.21, 4.28, 7.9], [-0.16, 6.62, 7.93], [6.59, -0.42, 7.88], [5.24, 1.93, 7.88], [3.9, 4.27, 7.92], [2.55, 6.6, 7.92], [8.04, 0.17, 9.84], [6.42, 2.88, 9.89], [5.22, 5.08, 10.07], [3.86, 7.4, 10.06], [10.64, 0.4, 9.93], [9.36, 2.78, 10.12], [7.93, 5.12, 10.09], [6.5, 7.44, 10.06], [2.52, 0.32, 9.98], [1.2, 2.67, 9.95], [-0.11, 5.06, 10.05], [-1.51, 7.41, 10.07], [5.32, 0.35, 10.11], [3.88, 2.61, 10.08], [2.53, 5.01, 10.08], [1.17, 7.4, 10.05], [7.49, 1.66, 11.0]]}, "run_times": ["search for forms and paths on the learned potential PET-MAD, 26 runs (95 to 188 atoms): 2 to 464 s each on 8 vCPUs (AMD EPYC, Intel Xeon).", "search for forms and paths on the learned potential PET-MAD, 2 runs (186 to 188 atoms): 1,595 to 4,860 s each on 16 vCPUs (AMD EPYC, Intel Xeon).", "force constants on the learned potential PET-MAD, from which DFT's optimiser starts, 16 runs (186 to 188 atoms): 58 to 474 s each on 8 vCPUs (AMD EPYC, Intel Xeon).", "r²SCAN relaxations of forms, paths and saddles in the DFT code, 23 runs (186 to 188 atoms): 13 to 251 s each on one H100.", "r²SCAN single point, with a search for lower electronic states, in the DFT code, 14 runs (186 to 188 atoms): 75 to 110 s each on one H100.", "PBEsol stresses of the perfect crystal, for its lattice, in the DFT code (2 atoms): 13 s on 16 vCPUs (AMD EPYC).", "PBEsol single point, with a search for lower electronic states, in the DFT code, 6 runs (186 to 188 atoms): 42 to 58 s each on one H100.", "RPBE stresses of the perfect crystal, for its lattice, in the DFT code (2 atoms): 13 s on 16 vCPUs (AMD EPYC).", "RPBE single point, with a search for lower electronic states, in the DFT code, 6 runs (186 to 188 atoms): 44 to 55 s each on one H100.", "r²SCAN single point, with a search for lower electronic states, in the DFT code (187 atoms): 119 s on one H200.", "PBEsol single point, with a search for lower electronic states, in the DFT code (187 atoms): 71 s on one H200.", "RPBE single point, with a search for lower electronic states, in the DFT code (187 atoms): 74 s on one H200.", "r²SCAN relaxations of forms, paths and saddles in the DFT code, 12 runs (95 to 97 atoms): 266 to 702 s each on 8 vCPUs (AMD EPYC 9755).", "r²SCAN single point, with a search for lower electronic states, in the DFT code, 9 runs (95 to 97 atoms): 584 to 1,645 s each on 8 vCPUs (AMD EPYC, AMD EPYC 9755).", "PBEsol single point, with a search for lower electronic states, in the DFT code, 6 runs (95 to 97 atoms): 355 to 965 s each on 8 vCPUs (AMD EPYC, AMD EPYC 9755).", "RPBE single point, with a search for lower electronic states, in the DFT code, 6 runs (95 to 97 atoms): 338 to 1,034 s each on 8 vCPUs (AMD EPYC, AMD EPYC 9755)."]}